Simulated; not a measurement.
{"formula": "Ag3Cl3F2", "space_group": "Cm", "property": "orbital make-up of the electronic states", "method": {"name": "r²SCAN, with Löwdin's projections of the states", "program": "our DFT code", "known_error": "In our tests on 61 crystals, our DFT code and VASP agreed within 0.05 eV on a centre and 1 point on a share nine times in ten, but another choice of orbitals often changes a share by 10 to 60% of itself, and typically moves a centre by 0.1 eV, or by 0.3 for an early metal's d and 0.7 for a metal's p."}, "notes": ["Our DFT code projects the states on free atoms' orbitals, made orthogonal by Löwdin's method, and our own script averages over energy, so counts and shares are approximate.", "A shell's centre is the mean energy of the middle 80% of its filled states, over all its element's atoms, and its marks are the means around their 10% and 90% points. Its count includes its share of the bonds, so a formally empty shell has one too.", "What a shell has below the lowest energy that is counted, as in the 2s bands of N, O and F, is left out, so its count can be short.", "Energies are from the valence-band top, and states are counted down to −12 eV. A shell may have gaps between its marks, so its centre is a mean and needn't be a level. Weight in a distant band can pull a mark far out, and the centre too.", "The shares of the highest filled and the lowest empty state are means over any states that are degenerate with them. Those within 0.3 eV can differ, since a flatter band nearby can outweigh that state.", "The rest of the states lies in shells that aren't named, such as most elements' outer s, or in no orbital, as between the atoms. Most metals' empty p shells aren't projected on, so their neighbours' counts and shares take in part of that weight."], "caution": "The crystal's structure or ground state is in some doubt; see the notes after the results.", "values": {"filled_shells": {"Ag 4d": {"electrons_per_atom": 9.6, "centre_eV": -2.74, "lower_mark_eV": -4.8, "upper_mark_eV": -1.1}, "Cl 3p": {"electrons_per_atom": 5.4, "centre_eV": -3.19, "lower_mark_eV": -5.4, "upper_mark_eV": -1.0}, "F 2p": {"electrons_per_atom": 5.7, "centre_eV": -3.14, "lower_mark_eV": -4.8, "upper_mark_eV": -1.1}}, "shares_within_0.3_eV_of_the_valence_band_top_percent": {"Ag 4d": 46, "Cl 3p": 38, "F 2p": 13, "the rest": 3}, "shares_within_0.3_eV_of_the_conduction_band_bottom_percent": {"Ag 4d": 43, "Cl 3p": 42, "F 2p": 12, "the rest": 2}, "shares_of_the_highest_filled_state_percent": {"Ag 4d": 46, "Cl 3p": 35, "F 2p": 16, "the rest": 3}, "shares_of_the_lowest_empty_state_percent": {"Ag 4d": 43, "Cl 3p": 43, "F 2p": 11, "the rest": 3}}, "structure": {"cell": {"a": 12.318, "b": 4.943, "c": 11.898, "beta": 90.88}, "sites": [["Ag", "2a", 0, 0, 0], ["Ag", "2a", 0.0236, 0, 0.4015], ["Ag", "2a", 0.0529, 0, 0.713], ["Ag", "2a", 0.6628, 0, 0.2206], ["Ag", "2a", 0.703, 0, 0.9006], ["Ag", "2a", 0.7331, 0, 0.5176], ["Cl", "2a", 0.0728, 0, 0.1964], ["Cl", "2a", 0.2036, 0, 0.5057], ["Cl", "2a", 0.6401, 0, 0.703], ["Cl", "2a", 0.8032, 0, 0.0765], ["Cl", "2a", 0.8374, 0, 0.3384], ["Cl", "2a", 0.8818, 0, 0.8228], ["F", "2a", 0.139, 0, 0.879], ["F", "2a", 0.5602, 0, 0.9938], ["F", "2a", 0.5771, 0, 0.3765], ["F", "2a", 0.9511, 0, 0.5641]], "relaxed_in": "r²SCAN", "starting_structure": "a calculated one from the Alexandria database"}, "ground_state": {"method": "r²SCAN", "program": "our DFT code", "energy_above_hull_meV_per_atom": 53, "magnetic_order": "none"}, "notes_on_the_results": {"notes": ["The remaining notes are on the crystal's structure and ground state.", "In r²SCAN, a gap as narrow as this crystal's is often half the real one, or less."]}, "run_times": {"this_property": ["Our DFT code, r²SCAN single point with density of states (16 atoms, 192 k-points, 720-point k-mesh for the density of states): 3.0 min on 16 vCPUs (Intel Xeon)."]}}